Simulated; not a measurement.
{"formula": "Rb6I5", "space_group": "C2/m", "property": "band gap", "method": {"name": "HSE06, without phonons or spin–orbit coupling, but for the values that name the coupling", "program": "dft", "known_error": "We have no test on such magnets, and in our tests on 44 magnetic insulators of 3d metals HSE06 missed the measured gap by 0.7 eV on average."}, "notes": ["Whether the gap is direct is judged in the zone of the magnetic cell, which is twice as large as the crystal's primitive cell and folds its bands.", "That is with the moments along c, and is only an estimate, since a magnet's band edges may be other states in the two methods.", "The remaining notes are on the crystal's structure and ground state.", "r²SCAN+rVV10 can choose the wrong magnetic order, or give one to a crystal that really has none."], "values": {"band_gap_eV": 0.63, "gap_type": "indirect", "least_direct_gap_eV": 0.82, "band_gap_with_spin_orbit_eV": 0.63}, "structure": {"cell": {"a": 8.93, "b": 15.453, "c": 8.928, "beta": 109.55}, "sites": [["Rb", "4i", 0.2552, 0, 0.7495], ["Rb", "8j", 0.2452, 0.3364, 0.7457], ["I", "2a", 0, 0, 0], ["I", "4g", 0, 0.33, 0], ["I", "4h", 0, 0.1659, 0.5]], "relaxed_in": "r²SCAN+rVV10", "starting_structure": "a calculated one from the Alexandria database"}, "ground_state": {"method": "r²SCAN+rVV10", "program": "dft", "energy_above_hull_meV_per_atom": 30, "band_gap_eV": 0.57, "band_gap_with_spin_orbit_eV": 0.57, "magnetic_order": "antiferromagnetic"}, "notes_on_the_results": {"notes": ["Spin–orbit coupling doesn't change the gap in r²SCAN+rVV10 on this structure, and so is taken not to change HSE06's.", "The remaining notes are on the crystal's structure and ground state.", "Each spin is spread over several atoms or lies between them. The spin density's absolute value adds up to 0.93 μB per formula unit, and the moments within atomic spheres, without their signs, to 0.11. The state that counts as parallel spins has a net moment of 1.00 μB per formula unit."]}, "run_times": {"this_property": ["HSE06 single point with band energies (22 atoms, 4 k-points, bands at 3 k-points, spin-polarised): 35 s on 32 vCPUs (Intel Xeon)."]}}